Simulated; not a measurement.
{"formula": "CaLaMg2Ag4", "space_group": "R-3m", "property": "plasma frequency and Fermi velocity", "method": {"name": "r²SCAN", "program": "The DFT code and BoltzTraP2 26.3.1", "known_error": "In our tests on 28 metals, its plasma frequencies missed the measured ones by 13% in the median and were mostly too high, most of all in the magnets Fe and FeSn, at 1.7 and 2.6 times the measured."}, "notes": ["BoltzTraP2 interpolated the bands from 2128 irreducible k-points. The sums over the Fermi surface are at 300 K, without spin–orbit coupling. The plasma frequency is Drude's, unscreened. All electrons are taken to have one mean free path λ, which isn't calculated. Correlations that make electrons heavier are left out."], "caution": "The crystal's structure or ground state is in some doubt; see the notes after the results.", "values": {"plasma_frequency_eV": 4.0, "rms_fermi_velocity_1e5_m_per_s": 5.16, "resistivity_times_mean_free_path_1e-16_ohm_m2": 17.3, "lowest_plasma_frequency_eV": 3.81, "highest_plasma_frequency_eV": 4.36, "resistivity_times_mean_free_path_along_best_axis_1e-16_ohm_m2": 14.8, "resistivity_times_mean_free_path_along_worst_axis_1e-16_ohm_m2": 18.8}, "structure": {"cell": {"a": 5.088, "c": 24.333}, "sites": [["Ca", "3a", 0, 0, 0], ["La", "3b", 0, 0, 0.5], ["Mg", "6c", 0, 0, 0.2508], ["Ag", "6c", 0, 0, 0.1239], ["Ag", "6c", 0, 0, 0.3708]], "relaxed_in": "r²SCAN", "starting_structure": "a calculated one from the Alexandria database"}, "ground_state": {"method": "r²SCAN", "program": "dft", "energy_above_hull_meV_per_atom": 48, "magnetic_order": "none"}, "notes_on_the_results": {"notes": ["The plasma frequency is 3.81 eV in the ab plane and 4.36 along c, with a root mean square of 4.00. On their own k-mesh, these sums have 0.52 states per eV and atom at the Fermi level.", "The resistivity times λ is 18.8 × 10⁻¹⁶ Ω m² in the ab plane and 14.8 along c, with a harmonic mean of 17.3.", "The remaining notes are on the crystal's structure and ground state.", "Started from a learned potential's guess instead, DFT relaxes the crystal into another form, with space group R-3m and 23.51 Å³ per atom, which is 12 meV per atom lower, and which the energy above the hull doesn't count."]}, "run_times": {"this_property": ["r²SCAN single point with band energies (8 atoms, 256 k-points, bands at 58 k-points): 21 s on 4 vCPUs (AMD EPYC).", "r²SCAN single point with band energies, 9 runs (8 atoms, 256 k-points): from 10 s (bands at 132 k-points) to 22 s (bands at 1,064 k-points) on 16 vCPUs (AMD EPYC), summing to 2.2 min.", "BoltzTraP2, band interpolation and Boltzmann transport, 5 runs (8 atoms, 6 bands): from 6 s (58 irreducible k-points) to 27 s (2,128 irreducible k-points) on 4 vCPUs (AMD EPYC), summing to 56 s.", "Together these used 40 vCPU-minutes."]}}